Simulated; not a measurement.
{"formula": "RbAgSe4", "space_group": "P2_12_12_1", "property": "band gap under pressure", "method": {"name": "r²SCAN+rVV10, from cells of slightly less and more volume with the shape and atoms relaxed, at 0 K", "program": "dft", "known_error": "In our tests of r²SCAN on nine mostly stiff crystals without moments, the gap's dE/d ln V was on average 1.0 eV from the measured one and its dE/dP 7 meV per GPa, though a soft crystal's error per GPa can be many times that."}, "notes": ["The remaining notes are on the crystal's structure and ground state.", "r²SCAN+rVV10 puts Cu's and Ag's filled d levels too high, so such a compound's gap is typically 0.6 to 1.1 eV too narrow, and can close."], "caution": "Some of these results are doubtful; see the notes after them.", "structure": {"cell": {"a": 5.765, "b": 8.852, "c": 13.274}, "sites": [["Rb", "4a", 0.1654, 0.055, 0.3388], ["Ag", "4a", 0.0353, 0.1349, 0.0661], ["Se", "4a", 0.0873, 0.5799, 0.9227], ["Se", "4a", 0.1301, 0.6825, 0.6153], ["Se", "4a", 0.135, 0.3626, 0.8168], ["Se", "4a", 0.1917, 0.8617, 0.1034]], "relaxed_in": "r²SCAN+rVV10", "starting_structure": "a measured one from the Crystallography Open Database"}, "values": {"gap_slope_with_pressure_meV_per_GPa": -40.9, "gap_slope_with_log_volume_eV": 0.8, "least_direct_gap_slope_with_log_volume_eV": 0.77, "hydrostatic_bulk_modulus_GPa": 19.5}, "ground_state": {"method": "r²SCAN+rVV10", "program": "dft", "energy_above_hull_meV_per_atom": 0, "band_gap_eV": 1.36, "magnetic_order": "none"}, "notes_on_the_results": {"notes": ["With 2% less and more volume (steps of 0.02 in ln V), and the shape and atoms relaxed, the pressure changes by +0.42 and −0.37 GPa, which is a bulk modulus of 19.5 GPa. Each 1% of volume changes a by 0.20%, b by 0.41% and c by 0.39%.", "The r²SCAN+rVV10 gap changes by −16 meV when squeezed and by +16 meV when stretched, so dE/d ln V is 0.80 eV and dE/dP is −40.9 meV per GPa.", "The least direct gap changes by −15 meV when squeezed and by +15 meV when stretched, so its dE/d ln V is 0.77 eV and its dE/dP is −39.3 meV per GPa.", "A slope of under 1 eV in the volume is within the method's error, so even its sign is unsure."]}, "run_times": {"this_property": ["r²SCAN+rVV10 relaxation in a fixed cell, 6 runs (24 atoms, 60 k-points): from 19 s (1 step) to 1.9 min (7 steps) on 16 vCPUs, summing to 6.4 min.", "r²SCAN+rVV10 single point with band energies, 3 runs (24 atoms, 16 k-points, bands at 29 k-points): 16 to 17 s each on 16 vCPUs (AMD EPYC), summing to 50 s.", "Together these used 1.9 vCPU-hours."]}}